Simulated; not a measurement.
{"formula": "V3Cr2Ga3", "space_group": "Imm2", "property": "relaxed structure and formation energy", "method": {"name": "r²SCAN", "program": "dft", "known_error": "On magnetic metals in our tests, it missed measured formation enthalpies by 0.08 eV per atom and volumes by 2% on average. Its competing phases and elements may have used any of our builds. Put on one zero, their energies agreed within 0.13 meV per atom in nine of ten, but about one magnetic run in fifty ended in another state."}, "notes": ["A learned potential took the relaxation's first steps, and DFT finished it. No distortion of lower symmetry was looked for, except any that an order of spins or orbitals brings, so the crystal may be unstable against one.", "The hull is built from a list of measured and predicted phases of these elements, in the same method. Most of those were relaxed by a learned potential and then loosely by DFT, which in a few left the potential's cell as it was.", "In our tests the cohesive energies of 22 transition metals missed by 0.4 eV per atom on average, and a compound carries its elements' errors in proportion.", "The states at the Fermi level are averaged over about 0.1 eV.", "A label such as V1 counts that element's sites, in the structure's order.", "The formation energy is relative to bcc V, antiferromagnetic bcc Cr and α-Ga.", "Our list of phases has no other structure of this formula, so none was compared.", "r²SCAN puts the magnetic metals Cr, Fe and Co too low in energy beside many of their compounds, so one that has been made can seem unstable, most of all where that element is among its competing phases. In our tests, the formation energies of CoSb, Co₂P, Zr₂Co, HfCo₂, FeGe, FeSi and Cr₃Si lay about 0.1 to 0.2 eV per atom above measured ones, but those of Pt's alloys with Cr or Fe (CrPt₃, FePt, FePt₃ and Fe₃Pt) lay about as far below.", "r²SCAN can give a metal moments that are too large, or that the real one lacks, and can choose the wrong order.", "r²SCAN's large moments on V made several metals' volumes over 5% too large in our tests."], "structure": {"cell": {"a": 3.149, "b": 4.237, "c": 16.96}, "sites": [["V", "2a", 0, 0, 0], ["V", "2a", 0, 0, 0.2497], ["V", "2b", 0, 0.5, 0.111], ["Cr", "2b", 0, 0.5, 0.3793], ["Cr", "2b", 0, 0.5, 0.8621], ["Ga", "2a", 0, 0, 0.4831], ["Ga", "2a", 0, 0, 0.7515], ["Ga", "2b", 0, 0.5, 0.6257]], "relaxed_in": "r²SCAN", "before_relaxation": {"source": "a calculated one from the Alexandria database", "space_group": "C2/m", "cell": {"a": 16.764, "b": 3.03, "c": 4.29, "beta": 98.41}, "sites": [["V", "2a", 0, 0, 0], ["V", "4i", 0.1286, 0, 0.6853], ["Cr", "4i", 0.2622, 0, 0.256], ["Ga", "2d", 0, 0.5, 0.5], ["Ga", "4i", 0.364, 0, 0.8124]]}}, "values": {"formation_energy_eV_per_atom": -0.142, "energy_above_hull_meV_per_atom": 84, "cohesive_energy_eV_per_atom": 3.83, "band_gap_eV": 0.0, "states_at_fermi_level_per_eV_per_atom": 0.43, "unenhanced_sommerfeld_coefficient_mJ_per_K2_per_mol_of_atoms": 1.01, "density_g_per_cm3": 6.84, "volume_Å3_per_atom": 14.14, "magnetic_order": "ferrimagnetic", "kind_of_order_is_decided_in_this_method": true, "net_moment_μB_per_formula_unit": 2.36, "dimensions_of_bonding": 3, "is_polar": true, "nearest_neighbours_Å": {"V–Cr": 2.47, "Cr–Ga": 2.59, "V–Ga": 2.63}, "neighbours": {"V1": "4 Cr (2 at 2.58 and 2 at 3.16 Å), 6 Ga (2 at 2.65 and 4 at 2.66 Å) and 4 V (2 at 2.83 and 2 at 3.15 Å)", "V2": "4 Cr (2 at 2.47 and 2 at 3.05 Å), 6 Ga (2 at 2.63 and 4 at 2.64 Å) and 4 V (2 at 3.15 and 2 at 3.17 Å)", "V3": "8 Ga (4 at 2.65, 2 at 2.68 and 2 at 2.86 Å) and 6 V (2 at 2.83, 2 at 3.15 and 2 at 3.17 Å)", "Cr1 and Cr2": "4 V (2 at 2.47 to 2.58 and 2 at 3.05 to 3.16 Å), 4 Cr at 2.66 Å and 4 Ga at 2.59 to 2.83 Å [more Cr from 3.15 Å]", "Ga1": "4 Cr (2 at 2.59 and 2 at 2.76 Å) and 6 V (4 at 2.66 and 2 at 2.68 Å)", "Ga2": "6 V (4 at 2.64 and 2 at 2.86 Å), 4 Cr (2 at 2.68 and 2 at 2.83 Å) and 4 Ga (2 at 3.01 and 2 at 3.15 Å)", "Ga3": "8 V (2 at 2.63 and 6 at 2.65 Å) and 2 Ga at 3.01 Å"}, "lowest_mixture_of_other_formulas": [{"formula": "VGa", "space_group": "P4/mmm", "share_of_atoms": 0.75, "formation_energy_eV_per_atom": -0.301, "structure_is_by_analogy": true}, {"formula": "Cr", "share_of_atoms": 0.25}], "energy_above_that_mixture_meV_per_atom": 84}, "notes_on_the_results": {"notes": ["The crystal's relaxation began in space group C2/m with 8 atoms in the primitive cell, and didn't keep that symmetry."]}, "run_times": {"relaxation_and_ground_state": ["The learned potential PET-OMat, first guess at the structure, which DFT may not use (8 atoms): 10 s on 4 vCPUs (AMD EPYC).", "r²SCAN single point, 3 runs (8 atoms, spin-polarised): from 49 s (80 k-points) to 2.2 min (480 k-points, light settings) on 4 vCPUs, summing to 5.0 min.", "r²SCAN single point, 8 runs (spin-polarised, light settings): from 39 s to 3.5 min (both of those: 8 atoms, 405 k-points) on 16 vCPUs (AMD EPYC), summing to 12 min.", "r²SCAN relaxation, 6 runs (spin-polarised): from 29 s (8 atoms, 405 k-points, 7 steps) to 55 s (8 atoms, 336 k-points, 10 steps) on 16 vCPUs (AMD EPYC), summing to 4.0 min.", "r²SCAN single point, 7 runs (8 atoms, light settings): from 14 s (480 k-points) to 48 s (480 k-points, spin-polarised) on 4 vCPUs, summing to 3.5 min.", "r²SCAN single point, 25 runs (spin-polarised): from 12 s (8 atoms, 480 k-points, light settings) to 29 s (16 atoms, 240 k-points, light settings) on 16 vCPUs (AMD EPYC), summing to 7.8 min.", "r²SCAN single point with band energies (8 atoms, 960 k-points, bands at 370 k-points, spin-polarised): 35 s on 16 vCPUs (AMD EPYC).", "Together these used 7.0 vCPU-hours."]}}